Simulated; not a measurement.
{"formula": "Tl2UI2Br4", "space_group": "C2/m", "property": "Bader charges", "method": {"name": "r²SCAN+U (U = 1 eV on uranium), with Bader's analysis of the density", "program": "our DFT code", "known_error": "In our tests on over 100 crystals, our DFT code's and VASP's mean charges of an element differed by 0.01 e in the median, and by about 0.3 e at most, in perchlorates, where our DFT code's match a calculation with all the electrons."}, "notes": ["A Bader charge is not an oxidation state: in a salt it's usually smaller, and in an alloy it also counts how the atoms share the space.", "Our own script averages the atoms' charges, and gives any maximum of the density on a bond between two like atoms of a non-metal or metalloid to those atoms.", "The values leave out spin–orbit coupling.", "The remaining notes are on the crystal's structure and ground state.", "The ground state's moments on uranium are the spins alone, without the orbital moments that spin–orbit coupling brings. The real moments on uranium, and their order, may be quite different, or they may vanish.", "In our tests on UO₂, CeO₂ and CeF₃, the gap in r²SCAN+U was about 1 to 3 eV too narrow (against the measured gaps in Chen and Kaltsoyannis, J. Phys. Chem. C 126, 11426, 2022; Lukens et al., Chemical Science, 2023; and Itoh et al., Journal of Luminescence, 2009).", "With spin–orbit coupling a gap in r²SCAN+U is usually too narrow, so it needn't be nearer the real one than the gap without.", "r²SCAN+U can choose the wrong magnetic order, or give one to a crystal that really has none."], "caution": "The crystal's structure or ground state is in some doubt; see the notes after the results.", "structure": {"cell": {"a": 14.138, "b": 7.657, "c": 7.828, "beta": 123.56}, "sites": [["Tl", "4i", 0.2453, 0, 0.7896], ["U", "2a", 0, 0, 0], ["I", "4i", 0.2513, 0, 0.3465], ["Br", "8j", 0.0483, 0.2517, 0.8045]], "relaxed_in": "r²SCAN+U (U = 1 eV on uranium)", "starting_structure": "a calculated one from the Alexandria database"}, "values": {"mean_charges_e": {"Tl": 0.73, "U": 2.18, "I": -0.58, "Br": -0.62}, "mean_basin_volumes_Å3": {"Tl": 35.5, "U": 20.5, "I": 50.0, "Br": 39.9}}, "ground_state": {"method": "r²SCAN+U", "program": "our DFT code", "energy_above_hull_meV_per_atom": 13, "magnetic_order": "ferromagnetic", "kind_of_order_is_decided_in_this_method": false}, "notes_on_the_results": {"notes": ["The remaining notes are on the crystal's structure and ground state.", "The magnetic order is undecided, since the lowest states are too close to rank with confidence. The spins lie 7.7 Å or more apart and hardly couple, so they would be paramagnetic at all but the lowest temperatures."]}, "run_times": {"this_property": ["Our DFT code, r²SCAN+U single point with Bader charges (9 atoms, 128 k-points, spin-polarised): 32 s on 16 vCPUs (Intel Xeon)."]}}